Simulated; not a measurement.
{"step": "AlH(CH3)2* → Al(CH3)2* + H*", "face": "γ-TiAl(110)", "about": "Part of a network of reactions for the thermal atomic layer deposition of TiAl on itself. The slab was cut from the crystal at rev-vdW-DF2's lattice (a = 2.808, c = 4.064 Å), and is 8.4 Å thick, with its lowest 57% of atoms held and Al outermost. Its indices are those of the usual four-atom cell, whose a is √2 times that one. In rev-vdW-DF2 it had the lowest surface energy, by only 1 to 3%, of 8 endings of 5 low-index faces that aren't polar, each in its smallest cell, at chemical potentials midway between those of the film's equilibria with its two neighbouring solids. In rev-vdW-DF2's tests of this slab with Cl, CO and an adatom, a finer k-mesh than the energies' moved an energy of adsorption by up to 0.02 eV (1.3%), a wider cell (where the site was the same) by 0.02 eV (1.4%), and more held layers by 0.09 eV (6.0%), where the percentages are of those energies' mean size. The film is taken to be this form of the crystal, though it may grow in another, or be amorphous. The clean slab has no moment in rev-vdW-DF2, but r²SCAN+rVV10 has a magnetic state that is 5 meV an atom lower, which isn't used.", "method": "Plane-wave PAW DFT in our DFT code. rev-vdW-DF2 made the structures and vibrations, from starts that learned potentials proposed, and r²SCAN+rVV10, optB88-vdW and RPBE are single points on those structures. optB88-vdW is close kin to rev-vdW-DF2, so their agreement shows little, and RPBE has no dispersion, so it binds large fragments too weakly. A star marks what is adsorbed. Each fragment is alone in its cell on a clean face, where a film that grows is crowded and rough. Energies are electronic, with no zero-point energy unless they say so. The slab is Al48Ti36, with its lowest 48 atoms held, in a cell of 1.37 nm² by 25 Å, with a dipole correction. Its k-mesh is 2×2 shifted for structures and 3×3 for energies, which are extrapolated from a Gaussian smearing of 0.2 eV. Each energy had a search for lower electronic states. rev-vdW-DF2's also tested for a magnet, and the other methods have spin only where it found one. Wavenumbers are with the slab held still, so by the reduced mass the stretch of a bond to one of its atoms is too low, by up to about half where that atom is much the lighter. Reactants and products are each at their lowest found, and apart, from runs that aren't among those timed here. For a metal complex that any cycle doses, a whole silane, H2, O2, O3 and N2O, that is only among the forms in which it lands from the gas. Free molecules and solids were relaxed in rev-vdW-DF2 too, in cells and meshes of their own, and each method has one cutoff for them and the slab. Atoms count as bonded within 1.22 times the sum of their covalent radii plus 0.1 Å, and hollows of different stacking aren't told apart.", "search": "The learned potential PET-MAD began 18 scans and 40 guesses with the bonds half made, and refined the lowest, which it also tried at 24 other places. Another learned potential climbed from 32 copies of the lowest tops. DFT tried 3 of the lowest paths, and a lower one may exist. Moves between sites and conformers are taken to be faster than the step. One calculator jumped between all these structures, which is the likely cause of any warning on its trajectory's energy.", "known_errors": ["Against 15 barriers of small molecules on Ru, Rh, Ir and NiAl, derived from measurements (three are those of functionals that match molecular beams, one of them RPBE), the mean absolute error was 0.41 eV (46% of the mean size) in rev-vdW-DF2, 0.50 (55%) in r²SCAN+rVV10, 0.35 (39%) in optB88-vdW and 0.16 (18%) in RPBE. On average rev-vdW-DF2 put the 7 from the gas 0.56 eV (77%) too low, the 5 splittings on the surface 0.29 eV (31%) too low and the 3 recombinations 0.28 eV (22%) too high. In rev-vdW-DF2, 29 differences between them of over 0.2 eV (0.87 on average) were 58% off, and 86% had the right sign. So rev-vdW-DF2 missed our pass mark (0.2 eV and 25%, with differences under 50% off and 85% right in sign). RPBE met it. Trends between faces are barely tested. No measured case had a halogen, a precursor or a large ligand, or was on Mo or a silicide.", "In all 26 whole reactions that were checked against tabulated enthalpies (of metal halides, carbonyls and RuO₄), all four methods put the way from the gaseous precursor to the film too far uphill, by a mean 1.6 to 1.9 eV a molecule (47% to 57% of the mean size). Their spread doesn't show this error, and how it's shared among the steps is unknown.", "A random 162 steps were searched again on PET-MAD alone, about three times as hard and from another seed. In rev-vdW-DF2 its top was over 0.1 eV lower (about 14% of a typical barrier) in 24, and that much higher in 11. Only 10 of the lower ones were converged saddles that lead to the products, and those were at most 0.5 eV lower.", "As a test of the program alone, VASP made r²SCAN+rVV10 single points on the same structures for 1099 steps of smaller fragments without spin. Its barriers differed from our DFT code's by a mean 0.004 eV (0.6% of their mean size), and by at most 0.03."], "outcome": "The top is a saddle that was converged on DFT's forces, with a negative curvature along its mode. DFT relaxations from its two sides gave the structures before and after it. Those could stop at 0.05 eV/Å, so either may be a shelf and no true minimum.", "top_above_the_reactants_eV": {"rev-vdW-DF2": 0.04, "r²SCAN+rVV10": 0.02, "optB88-vdW": 0.04, "RPBE": 0.04, "range": "0.02 eV, of values near zero (0.02 eV without RPBE)"}, "top_above_the_free_molecule_eV": {"rev-vdW-DF2": -1.55, "r²SCAN+rVV10": -1.79, "optB88-vdW": -1.45, "RPBE": -0.81, "range": "0.98 eV, 70% of their mean size (0.34 eV without RPBE)", "signs": "agree"}, "reaction_energy_eV": {"rev-vdW-DF2": -0.22, "r²SCAN+rVV10": -0.19, "optB88-vdW": -0.24, "RPBE": -0.26, "range": "0.07 eV, 31% of their mean size (0.05 eV without RPBE)", "signs": "agree"}, "rates": {"about": "By transition-state theory, at kT/h over the highest in free energy of the top and the two sides, with no tunnelling, diffusion or count of equivalent paths. Where two fragments meet, a constant is per site, and is to be multiplied by both coverages. The adsorbate's atoms vibrate harmonically on a rigid slab, with imaginary modes and those under 50 cm⁻¹ raised to that, which understates the entropy of what is loosely bound.", "°C": [200, 300, 400], "forward": {"rev-vdW-DF2_zero_point_change_to_the_top_eV": -0.04, "rev-vdW-DF2_prefactor_over_the_top_at_300_°C_per_s": "1.1e+13", "log10_rate_constant_per_s": {"rev-vdW-DF2": [13.0, 13.0, 13.0], "r²SCAN+rVV10": [13.0, 13.1, 13.1], "optB88-vdW": [12.9, 12.9, 13.0], "RPBE": [12.9, 13.0, 13.0], "range": [0.1, 0.2, 0.1], "range_without_RPBE": [0.1, 0.2, 0.1]}}, "backward": {"rev-vdW-DF2_zero_point_change_to_the_top_eV": -0.04, "rev-vdW-DF2_prefactor_over_the_top_at_300_°C_per_s": "1.8e+12", "log10_rate_constant_per_s": {"rev-vdW-DF2": [9.9, 10.3, 10.7], "r²SCAN+rVV10": [10.2, 10.6, 10.9], "optB88-vdW": [9.6, 10.1, 10.4], "RPBE": [9.5, 10.0, 10.4], "range": [0.7, 0.6, 0.5], "range_without_RPBE": [0.6, 0.5, 0.5]}}, "from_the_gas": {"about": "Of an ideal gas that is trapped at every collision, and then either leaves or takes this step, on 15 sites a nm².", "collisions_per_site_and_s_at_10_Pa": [11000.0, 9600.0, 8900.0], "log10_chance_per_collision": {"rev-vdW-DF2": [0.0, 0.0, 0.0], "r²SCAN+rVV10": [0.0, 0.0, 0.0], "optB88-vdW": [0.0, 0.0, 0.0], "RPBE": [0.0, 0.0, 0.0], "range": [0.0, 0.0, 0.0], "range_without_RPBE": [0.0, 0.0, 0.0]}}}, "in_rev-vdW-DF2": {"apart": {"AlH(CH3)2*": "Al to 2 Al and 2 Ti; C to 1 Al; H to 1 Al and 1 Ti", "Al(CH3)2*": "Al to 4 Al and 1 Ti", "H*": "H to 1 Al and 2 Ti"}, "along_the_path": {"before": {"eV_against_the_top_on_the_structures_mesh": -0.04, "parting_Al1–H10_Å": 1.89, "bonded": "Al to 2 Al and 2 Ti; C to 1 Al; H to 1 Al and 1 Ti"}, "top": {"eV_against_the_top_on_the_structures_mesh": 0.0, "parting_Al1–H10_Å": 2.14, "bonded": "Al to 2 Al and 2 Ti; C to 1 Al; H to 1 Al and 1 Ti"}, "after": {"eV_against_the_top_on_the_structures_mesh": -0.56, "parting_Al1–H10_Å": 4.62, "bonded": "Al to 4 Al and 1 Ti; C to 1 Al; H to 1 Al and 2 Ti"}}, "at_the_top": {"bonds_to_the_slab_Å": {"Al1–Al(s)": [2.54, 2.74], "Al1–Ti(s)": [2.73, 3.05], "C2–Al(s)": [2.18], "H10–Al(s)": [1.88], "H10–Ti(s)": [1.9]}, "own_bonds_Å": {"Al1–C2": 2.23, "Al1–C6": 1.98}, "bader_charge_e": -1.22, "bader_charges_e": {"Al1": 1.13, "C2": -0.89, "C6": -0.7}, "work_function_eV": {"clean": 4.29, "with_it": 4.08}, "d_band_centre_of_the_bonded_atoms_when_clean_eV": 1.13, "largest_move_of_a_slab_atom_Å": 0.37, "wavenumbers_cm-1": "443i 31 87 94 100 144 185 219 247 278 383 544 610 611 634 678 761 1176 1197 1199 1377 1384 1395 1403 2900 2917 2954 2986 2993 3004", "structure_Å": "Al1 0.00 0.00 1.34; C2 1.99 -0.21 2.33; H3 1.66 -1.05 2.97; H4 1.85 0.73 2.89; H5 3.09 -0.32 2.24; C6 -0.99 0.13 3.05; H7 -0.74 -0.72 3.71; H8 -0.69 1.06 3.57; H9 -2.08 0.16 2.93; H10 0.33 1.92 0.47; Ti(s) -0.08 -1.68 -1.21; Ti(s) -0.06 1.05 -1.18; Al(s) 2.22 -0.40 0.17; Al(s) -2.34 -0.34 -0.06; Al(s) 2.06 2.48 -0.03"}}, "notes": ["Past the top further bonds part, to give Al(CH3)* + CH3* + H*, so the path doesn't end at the equation's products, and any backward rate follows only from detailed balance."], "run_times": ["a search for a fragment's poses with the learned potential PET-MAD (94 atoms): 965 s on 16 vCPUs (AMD EPYC).", "a search for a step's saddles with the learned potential PET-MAD (94 atoms): 1,310 s on 16 vCPUs (AMD EPYC).", "rev-vdW-DF2 search for a saddle and its ends in our DFT code, with the learned potential PET-MAD choosing the steps, 2 runs (94 atoms): 536 to 1,047 s each on 16 vCPUs (Intel Xeon).", "rev-vdW-DF2 relaxation of a slab in our DFT code (84 atoms): 24 s on 16 vCPUs (AMD EPYC).", "rev-vdW-DF2 single point on a slab in our DFT code, with a search for lower electronic states, 3 runs (84 to 94 atoms): 22 to 373 s each on 16 vCPUs (AMD EPYC).", "r²SCAN+rVV10 single point on a slab in our DFT code, with a search for lower electronic states, 2 runs (84 to 94 atoms): 85 to 134 s each on 16 vCPUs (AMD EPYC).", "optB88-vdW single point on a slab in our DFT code, with a search for lower electronic states, 2 runs (84 to 94 atoms): 35 to 82 s each on 16 vCPUs (AMD EPYC).", "RPBE single point on a slab in our DFT code, with a search for lower electronic states, 2 runs (84 to 94 atoms): 26 to 32 s each on 16 vCPUs (AMD EPYC).", "searches for saddles and their ends with a learned potential, and not DFT (94 atoms): 8 s on one shared H100.", "rev-vdW-DF2 force constants of an adsorbate by finite differences in our DFT code, 2 runs (94 atoms): 450 to 627 s each on 16 vCPUs (AMD EPYC)."]}